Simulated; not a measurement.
{"material": "Al₀.₆₈₇₅Ga₀.₃₁₂₅N/GaN on AlN(0001)", "family": "junctions of wurtzite nitrides and oxides", "design": {"substrate": "AlN", "face": "0001", "first": "Al0.6875Ga0.3125N", "second": "GaN"}, "junction": "Al₀.₆₈₇₅Ga₀.₃₁₂₅N/GaN on AlN(0001)", "substrate": "AlN", "face": "0001", "method": "VASP. Each layer is strained to the substrate's lattice and relaxed in r²SCAN+rVV10. Its band edges are HSE06's, plus the shift that spin–orbit coupling gives the valence edge in r²SCAN. A superlattice of the two, relaxed in r²SCAN, lines them up. An alloy's conduction edge is the centre of its lowest unfolded valley.", "check_against_measurements": {"summary": "Against ten measured wurtzite junctions, all with GaN or ZnO as one side, changes in the barrier for holes were worse than predicting none. That comes from ScAlN on GaN, which missed a second-hand value (Jin et al., 2020, as quoted by Lonergan et al., 2026) by 0.79 eV. Our DFT code gives the same barrier within 0.01, and the cause is unchecked. Scandium was left out of these rules after that was seen. The other nine missed by 0.07 on average, where their measured barriers average only 0.11 and none is over 0.25, so they miss the bar too. Of four barriers for electrons, two came out at about half the measured value, and one at over twice it. Larger barriers are unchecked, and the gaps weren't scored.", "properties": {"barrier for electrons": {"bar": "missed, with only four measured junctions against the six needed, which were 0.18 eV off on barriers that average 0.33", "least_change_taken_as_resolved": "0.35 eV"}, "barrier for holes": {"bar": "missed, with an error in a change of 0.25 eV, or 0.09 without one junction with scandium, where predicting no change has 0.17 and the bar is half of that", "least_change_taken_as_resolved": "0.35 eV"}}, "failed": {"barrier for holes, counting one junction with scandium, which was then left out of the family": "an error in a change of 0.25 eV, against a bar of 0.09 and 0.17 for predicting no change"}}, "limits": "The atoms are at rest and the interfaces abrupt. Each layer is taken as coherent and uniform, whether or not it could be grown so. This method's gaps are mostly too small, by up to about 0.3 eV in cubic III–V compounds, 0.5 in cubic II–VI ones and 0.9 in ZnO, so it can close a narrow gap that is really open. On this polar face the layers' polarisation gives them fields. The barriers are the steps at the interfaces, without those. An alloy's small cell can split its top valence bands without any strain, which lifts its valence edge. The small cell also mixes the valleys, so the conduction edge can lie 0.3 eV above the cell's lowest level, and is then uncertain by about 0.1. The line-up is the mean over two cuts of the alloy's cell, of which the first is shown.", "definition": "A barrier is the step in energy that a carrier meets in passing from the first layer into the second, as the mean of the superlattice's two interfaces. For electrons it is the second layer's conduction edge less the first's, and for holes the first layer's valence edge less the second's.", "barriers_eV": {"HSE06": {"electrons": -0.865, "holes": -0.608}, "HSE06 with spin–orbit coupling": {"electrons": -0.865, "holes": -0.608}}, "alignment_as_calculated": "of type I, with both carriers in the second layer", "fields_along_0001_in_the_superlattices_layers_MV_per_cm": [3.3, -3.3], "first_layer": {"material": "Al0.6875Ga0.3125N", "cell": "one special quasirandom structure of 32 atoms", "unstrained_a_by_Vegards_law_A": 3.127, "mean_strain_in_plane_percent": -0.8, "strain_along_growth_axis_percent": 0.57, "mean_tensile_stress_in_plane_GPa": -3.7, "mean_bond_lengths_A": {"Al–N": 1.884, "Ga–N": 1.934}, "band_gap_eV": {"HSE06": 4.799, "HSE06 with spin–orbit coupling": 4.797}, "HSE06_valleys_above_conduction_edge_eV": {"Γ": [0.0], "U": [1.1, 1.11, 1.1], "K": [1.39], "M": [1.96, 2.02, 1.96]}, "r2SCAN_splitting_of_top_two_valence_bands_by_strain_and_the_cells_low_symmetry_eV": 0.019, "structure_before_relaxing": {"cell_A": [[6.204, 0.0, 0.0], [-3.102, 5.373, 0.0], [0.0, 0.0, 10.121]], "symbols": ["Al", "N", "Al", "N", "Al", "N", "Ga", "N", "Al", "N", "Al", "N", "Al", "N", "Ga", "N", "Al", "N", "Ga", "N", "Al", "N", "Ga", "N", "Ga", "N", "Al", "N", "Al", "N", "Al", "N"], "positions_A": [[-0.0, 1.791, 1.265], [-0.0, 1.791, 3.163], [1.551, 0.895, 3.795], [1.551, 0.895, 0.633], [-0.0, 1.791, 6.325], [-0.0, 1.791, 8.223], [1.551, 0.895, 8.856], [1.551, 0.895, 5.693], [-1.551, 4.477, 1.265], [-1.551, 4.477, 3.163], [-0.0, 3.582, 3.795], [-0.0, 3.582, 0.633], [-1.551, 4.477, 6.325], [-1.551, 4.477, 8.223], [-0.0, 3.582, 8.856], [-0.0, 3.582, 5.693], [3.102, 1.791, 1.265], [3.102, 1.791, 3.163], [4.653, 0.895, 3.795], [4.653, 0.895, 0.633], [3.102, 1.791, 6.325], [3.102, 1.791, 8.223], [4.653, 0.895, 8.856], [4.653, 0.895, 5.693], [1.551, 4.477, 1.265], [1.551, 4.477, 3.163], [3.102, 3.582, 3.795], [3.102, 3.582, 0.633], [1.551, 4.477, 6.325], [1.551, 4.477, 8.223], [3.102, 3.582, 8.856], [3.102, 3.582, 5.693]]}, "structure_after_relaxing": {"cell_A": [[6.204, 0.0, 0.0], [-3.102, 5.373, 0.0], [0.0, 0.0, 10.129]], "symbols": ["Al", "N", "Al", "N", "Al", "N", "Ga", "N", "Al", "N", "Al", "N", "Al", "N", "Ga", "N", "Al", "N", "Ga", "N", "Al", "N", "Ga", "N", "Ga", "N", "Al", "N", "Al", "N", "Al", "N"], "positions_A": [[0.004, 1.792, 1.281], [0.033, 1.812, 3.172], [1.553, 0.895, 3.788], [1.551, 0.893, 0.696], [0.008, 1.793, 6.298], [0.006, 1.79, 8.177], [1.551, 0.892, 8.864], [1.554, 0.895, 5.687], [-1.556, 4.474, 1.279], [-1.554, 4.476, 3.183], [-0.007, 3.581, 3.801], [-0.036, 3.563, 0.673], [-1.554, 4.478, 6.296], [-1.586, 4.461, 8.188], [-0.005, 3.582, 8.852], [-0.002, 3.583, 5.697], [3.099, 1.799, 1.268], [3.068, 1.815, 3.16], [4.65, 0.903, 3.81], [4.655, 0.934, 0.679], [3.094, 1.796, 6.312], [3.096, 1.83, 8.2], [4.653, 0.898, 8.85], [4.65, 0.896, 5.758], [1.558, 4.471, 1.275], [1.553, 4.438, 3.221], [3.108, 3.579, 3.804], [3.141, 3.563, 0.614], [1.553, 4.468, 6.309], [1.584, 4.455, 8.205], [3.106, 3.581, 8.846], [3.104, 3.58, 5.693]]}}, "second_layer": {"material": "GaN", "cell": "four atoms", "unstrained_a_by_Vegards_law_A": 3.182, "mean_strain_in_plane_percent": -2.51, "strain_along_growth_axis_percent": 1.23, "mean_tensile_stress_in_plane_GPa": -12.4, "mean_bond_lengths_A": {"Ga–N": 1.922}, "band_gap_eV": {"HSE06": 3.326, "HSE06 with spin–orbit coupling": 3.325}, "HSE06_valleys_above_conduction_edge_eV": {"Γ": [0.0], "U": [1.97, 1.97, 1.97], "K": [2.61], "M": [3.36, 3.36, 3.36]}, "r2SCAN_splitting_of_top_two_valence_bands_eV": 0.005, "structure_before_relaxing": {"cell_A": [[3.102, 0.0, 0.0], [-1.551, 2.686, 0.0], [0.0, 0.0, 5.261]], "symbols": ["Ga", "N", "Ga", "N"], "positions_A": [[-0.0, 1.791, 1.315], [-0.0, 1.791, 3.288], [1.551, 0.895, 3.946], [1.551, 0.895, 0.658]]}, "structure_after_relaxing": {"cell_A": [[3.102, 0.0, 0.0], [-1.551, 2.686, 0.0], [0.0, 0.0, 5.245]], "symbols": ["Ga", "N", "Ga", "N"], "positions_A": [[0.0, 1.791, 1.324], [-0.0, 1.791, 3.265], [1.551, 0.895, 3.947], [1.551, 0.895, 0.643]]}}, "superlattice_before_relaxing": {"cell_A": [[6.204, 0.0, 0.0], [-3.102, 5.373, 0.0], [0.0, 0.0, 30.928]], "symbols": ["Al", "N", "Al", "N", "Al", "N", "Ga", "N", "Al", "N", "Al", "N", "Al", "N", "Ga", "N", "Al", "N", "Ga", "N", "Al", "N", "Ga", "N", "Ga", "N", "Al", "N", "Al", "N", "Al", "N", "Al", "N", "Al", "N", "Al", "N", "Al", "N", "Al", "N", "Ga", "N", "Ga", "N", "Al", "N", "Ga", "N", "Ga", "N", "Ga", "N", "Ga", "N", "Ga", "N", "Ga", "N", "Ga", "N", "Ga", "N", "Ga", "N", "Ga", "N", "Ga", "N", "Ga", "N", "Ga", "N", "Ga", "N", "Ga", "N", "Ga", "N", "Ga", "N", "Ga", "N", "Ga", "N", "Ga", "N", "Ga", "N", "Ga", "N", "Ga", "N", "Ga", "N"], "positions_A": [[0.004, 1.792, 1.281], [0.033, 1.812, 3.172], [1.553, 0.895, 3.788], [1.551, 0.893, 0.696], [0.008, 1.793, 6.298], [0.006, 1.79, 8.177], [1.551, 0.892, 8.864], [1.554, 0.895, 5.687], [-1.556, 4.474, 1.279], [-1.554, 4.476, 3.183], [-0.007, 3.581, 3.801], [-0.036, 3.563, 0.673], [-1.554, 4.478, 6.296], [-1.586, 4.461, 8.188], [-0.005, 3.582, 8.852], [-0.002, 3.583, 5.697], [3.099, 1.799, 1.268], [3.068, 1.815, 3.16], [4.65, 0.903, 3.81], [4.655, 0.934, 0.679], [3.094, 1.796, 6.312], [3.096, 1.83, 8.2], [4.653, 0.898, 8.85], [4.65, 0.896, 5.758], [1.558, 4.471, 1.275], [1.553, 4.438, 3.221], [3.108, 3.579, 3.804], [3.141, 3.563, 0.614], [1.553, 4.468, 6.309], [1.584, 4.455, 8.205], [3.106, 3.581, 8.846], [3.104, 3.58, 5.693], [0.004, 1.792, 11.411], [0.033, 1.812, 13.301], [1.553, 0.895, 13.918], [1.551, 0.893, 10.826], [-1.556, 4.474, 11.408], [-1.554, 4.476, 13.312], [-0.007, 3.581, 13.93], [-0.036, 3.563, 10.803], [3.099, 1.799, 11.397], [3.068, 1.815, 13.289], [4.65, 0.903, 13.939], [4.655, 0.934, 10.808], [1.558, 4.471, 11.405], [1.553, 4.438, 13.35], [3.108, 3.579, 13.933], [3.141, 3.563, 10.744], [0.0, 1.791, 16.518], [-0.0, 1.791, 18.459], [1.551, 0.895, 19.14], [1.551, 0.895, 15.836], [0.0, 1.791, 21.763], [-0.0, 1.791, 23.703], [1.551, 0.895, 24.385], [1.551, 0.895, 21.081], [0.0, 1.791, 27.008], [-0.0, 1.791, 28.948], [1.551, 0.895, 29.63], [1.551, 0.895, 26.326], [-1.551, 4.477, 16.518], [-1.551, 4.477, 18.459], [-0.0, 3.582, 19.14], [-0.0, 3.582, 15.836], [-1.551, 4.477, 21.763], [-1.551, 4.477, 23.703], [-0.0, 3.582, 24.385], [-0.0, 3.582, 21.081], [-1.551, 4.477, 27.008], [-1.551, 4.477, 28.948], [-0.0, 3.582, 29.63], [-0.0, 3.582, 26.326], [3.102, 1.791, 16.518], [3.102, 1.791, 18.459], [4.653, 0.895, 19.14], [4.653, 0.895, 15.836], [3.102, 1.791, 21.763], [3.102, 1.791, 23.703], [4.653, 0.895, 24.385], [4.653, 0.895, 21.081], [3.102, 1.791, 27.008], [3.102, 1.791, 28.948], [4.653, 0.895, 29.63], [4.653, 0.895, 26.326], [1.551, 4.477, 16.518], [1.551, 4.477, 18.459], [3.102, 3.582, 19.14], [3.102, 3.582, 15.836], [1.551, 4.477, 21.763], [1.551, 4.477, 23.703], [3.102, 3.582, 24.385], [3.102, 3.582, 21.081], [1.551, 4.477, 27.008], [1.551, 4.477, 28.948], [3.102, 3.582, 29.63], [3.102, 3.582, 26.326]]}, "superlattice_after_relaxing": {"cell_A": [[6.204, 0.0, 0.0], [-3.102, 5.373, 0.0], [0.0, 0.0, 30.928]], "symbols": ["Al", "N", "Al", "N", "Al", "N", "Ga", "N", "Al", "N", "Al", "N", "Al", "N", "Ga", "N", "Al", "N", "Ga", "N", "Al", "N", "Ga", "N", "Ga", "N", "Al", "N", "Al", "N", "Al", "N", "Al", "N", "Al", "N", "Al", "N", "Al", "N", "Al", "N", "Ga", "N", "Ga", "N", "Al", "N", "Ga", "N", "Ga", "N", "Ga", "N", "Ga", "N", "Ga", "N", "Ga", "N", "Ga", "N", "Ga", "N", "Ga", "N", "Ga", "N", "Ga", "N", "Ga", "N", "Ga", "N", "Ga", "N", "Ga", "N", "Ga", "N", "Ga", "N", "Ga", "N", "Ga", "N", "Ga", "N", "Ga", "N", "Ga", "N", "Ga", "N", "Ga", "N"], "positions_A": [[0.004, 1.792, 1.271], [0.034, 1.812, 3.159], [1.552, 0.895, 3.789], [1.55, 0.893, 0.673], [0.007, 1.793, 6.3], [0.006, 1.79, 8.173], [1.551, 0.892, 8.867], [1.553, 0.895, 5.681], [-1.551, 4.478, 1.279], [-1.551, 4.477, 3.176], [-0.007, 3.58, 3.803], [-0.038, 3.562, 0.652], [-1.555, 4.478, 6.297], [-1.586, 4.461, 8.182], [-0.005, 3.583, 8.854], [-0.002, 3.582, 5.693], [3.097, 1.792, 1.269], [3.067, 1.812, 3.154], [4.651, 0.903, 3.81], [4.653, 0.935, 0.661], [3.094, 1.796, 6.311], [3.096, 1.83, 8.194], [4.652, 0.898, 8.852], [4.65, 0.896, 5.752], [1.55, 4.474, 1.278], [1.55, 4.438, 3.216], [3.108, 3.578, 3.799], [3.139, 3.563, 0.651], [1.554, 4.468, 6.309], [1.585, 4.455, 8.199], [3.106, 3.581, 8.847], [3.103, 3.579, 5.684], [0.004, 1.792, 11.413], [0.034, 1.812, 13.297], [1.552, 0.895, 13.918], [1.551, 0.893, 10.823], [-1.557, 4.474, 11.412], [-1.554, 4.476, 13.31], [-0.007, 3.58, 13.932], [-0.036, 3.563, 10.799], [3.1, 1.8, 11.401], [3.068, 1.816, 13.289], [4.652, 0.904, 13.944], [4.654, 0.935, 10.804], [1.559, 4.471, 11.412], [1.554, 4.438, 13.351], [3.11, 3.579, 13.939], [3.141, 3.563, 10.74], [0.01, 1.795, 16.519], [0.004, 1.792, 18.466], [1.551, 0.895, 19.144], [1.552, 0.895, 15.809], [-0.001, 1.791, 21.761], [-0.0, 1.791, 23.709], [1.551, 0.896, 24.381], [1.551, 0.895, 21.091], [0.001, 1.79, 27.005], [0.002, 1.789, 28.953], [1.551, 0.894, 29.637], [1.551, 0.896, 26.328], [-1.55, 4.479, 16.511], [-1.55, 4.478, 18.461], [-0.0, 3.583, 19.141], [-0.003, 3.581, 15.818], [-1.551, 4.477, 21.765], [-1.551, 4.477, 23.711], [0.001, 3.582, 24.384], [-0.0, 3.582, 21.088], [-1.551, 4.479, 27.003], [-1.551, 4.48, 28.949], [-0.004, 3.581, 29.63], [0.001, 3.582, 26.332], [3.093, 1.794, 16.521], [3.099, 1.792, 18.467], [4.654, 0.895, 19.133], [4.653, 0.898, 15.88], [3.103, 1.791, 21.761], [3.103, 1.791, 23.709], [4.653, 0.895, 24.384], [4.653, 0.896, 21.083], [3.101, 1.79, 27.005], [3.1, 1.789, 28.953], [4.653, 0.899, 29.633], [4.653, 0.895, 26.332], [1.551, 4.468, 16.516], [1.551, 4.474, 18.464], [3.103, 3.583, 19.141], [3.106, 3.58, 15.822], [1.551, 4.478, 21.761], [1.551, 4.478, 23.709], [3.102, 3.582, 24.384], [3.103, 3.583, 21.088], [1.551, 4.477, 27.01], [1.551, 4.478, 28.963], [3.106, 3.581, 29.63], [3.101, 3.582, 26.332]]}, "run_times": ["r²SCAN+rVV10 relaxation of a strained layer in VASP, 2 runs (4 to 32 atoms): 96 to 1,155 s each on 16 vCPUs (AMD EPYC).", "r²SCAN and HSE06 levels of a strained layer in VASP, 2 runs (4 to 32 atoms): 417 to 995 s each on 16 vCPUs (AMD EPYC).", "r²SCAN levels of a strained layer, without and with spin–orbit coupling, in VASP, 2 runs (4 to 32 atoms): 74 to 772 s each on 16 vCPUs (AMD EPYC).", "r²SCAN relaxation of the superlattice in VASP, 2 runs (96 atoms): 1,670 to 1,883 s each on 60 vCPUs (AMD EPYC, Intel Xeon)."]}